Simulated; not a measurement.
{"formula": "In2ThBr6", "space_group": "C2/c", "property": "Bader charges", "method": {"name": "r²SCAN+rVV10, with Bader's analysis of the density", "program": "our DFT code", "known_error": "In our tests on over 100 crystals, our DFT code's and VASP's mean charges of an element differed by 0.01 e in the median, and by about 0.3 e at most, in perchlorates, where our DFT code's match a calculation with all the electrons."}, "notes": ["A Bader charge is not an oxidation state: in a salt it's usually smaller, and in an alloy it also counts how the atoms share the space.", "Our own script averages the atoms' charges, and gives any maximum of the density on a bond between two like atoms of a non-metal or metalloid to those atoms.", "The values leave out spin–orbit coupling.", "The remaining notes are on the crystal's structure and ground state.", "The gap of a halide in r²SCAN+rVV10 is typically 25 to 35% too narrow, by our tests."], "caution": "The crystal's structure or ground state is in some doubt; see the notes after the results.", "values": {"mean_charges_e": {"In": 0.77, "Th": 2.45, "Br": -0.67}, "mean_basin_volumes_Å3": {"In": 31.0, "Th": 20.4, "Br": 33.7}}, "structure": {"cell": {"a": 8.81, "b": 14.362, "c": 9.014, "beta": 92.97}, "sites": [["In", "8f", 0.0038, 0.1522, 0.0067], ["Th", "4e", 0, 0.441, 0.25], ["Br", "8f", 0.037, 0.3832, 0.9437], ["Br", "8f", 0.1931, 0.0077, 0.2753], ["Br", "8f", 0.2023, 0.2745, 0.2858]], "relaxed_in": "r²SCAN+rVV10", "starting_structure": "a calculated one from the Materials Project"}, "ground_state": {"method": "r²SCAN+rVV10", "program": "our DFT code", "energy_above_hull_meV_per_atom": 0, "magnetic_order": "none"}, "notes_on_the_results": {"notes": ["The remaining notes are on the crystal's structure and ground state.", "Learned potentials relaxed some other structures of this formula and put them higher, and DFT didn't calculate them, so one may still be lower."]}, "run_times": {"this_property": ["Our DFT code, r²SCAN+rVV10 single point with Bader charges (18 atoms, 72 k-points): 23 s on 16 vCPUs (AMD EPYC)."]}}